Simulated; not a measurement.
{"formula": "NbC", "space_group": "Fm-3m", "property": "the elastic constants, and the bulk, shear and Young's moduli", "method": {"name": "small strains, starting from the crystal as relaxed in RPBE", "program": "our DFT code", "run_in": "RPBE", "as_run": ["Our DFT code strained the relaxed crystal, in RPBE."], "in_general": "The cell is strained slightly along each independent direction, its atoms are relaxed, and the elastic constants are read from the stresses, in the ground state's own method and magnetic order. The moduli are Hill's means for a dense polycrystal at 0 K. They say how a perfect crystal gives at first, and nothing of when it yields or breaks. Our DFT code, VASP or ABINIT gives the forces and stresses, and our own scripts fit the constants to them. Outside our DFT code they also relax the atoms, and they correct VASP's stress for its cutoff."}, "notes": ["Our DFT code strained the relaxed crystal, in RPBE."], "values": {"bulk_modulus_in_GPa": 290, "shear_modulus_in_GPa": 199, "Young's_modulus_in_GPa": 486}, "structure": {"cell": {"a": 4.504}, "sites": [["Nb", "4a", 0, 0, 0], ["C", "4b", 0.5, 0.5, 0.5]], "relaxed_in": "RPBE", "starting_structure": "a measured one from the Crystallography Open Database"}, "notes_on_the_results": {"notes": ["Elastic constants in GPa (atoms relaxed under strains of about 2%): C₁₁ = 634, C₁₂ = 119, C₄₄ = 167.", "A polycrystal, by Hill's mean: bulk modulus 290 GPa, shear modulus 199 GPa, Young's modulus 486 GPa, Poisson's ratio 0.22."]}, "run_times": {"this_calculation": ["Our DFT code, RPBE relaxation in a fixed cell for the elastic constants, 2 runs (2 atoms, 26×26×26 k-mesh, 1 step): 3 s each on 16 vCPUs."]}}